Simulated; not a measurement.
{"series": "The ions of MCl5(NMe3), in the gas", "what_changes": "the central atom, M", "about": "These values are gathered from the members' own records, and the series may have further members that aren't given here. A pair of members is compared in the methods that have both. The methods disagree on it if two put it in opposite orders, each by more than any stated margin, and it's otherwise too close to tell if one is within that margin. Signs are counted likewise. A percentage is null where the mean size is within the margin. Agreement between methods doesn't show that they're right.", "quantities": [{"quantity": "the vertical ionisation energy, in eV", "methods_and_checks": ["Single points in PySCF, in a triple-zeta basis with diffuse functions (quadruple zeta for CCSD(T)), on ωB97X-D3(BJ) structures, with a shared spin–orbit shift and, unless the value is vertical, zero-point energy. A member may never have been made. The check that follows covers only the members that are marked as within it. On 24 measured vertical ionisation energies of transition metals' compounds (d⁰ and d¹⁰ halides and oxides, metallocenes and two carbonyls), ωB97M-V is off by a mean of 0.22 eV (2.3%), which passes the limit of 5% that was set beforehand, as do its trends."], "members": [{"member": "NbCl5(NMe3)", "ωB97M-V": 10.5, "PBE0-D3(BJ)": 10.04, "r²SCAN-D4": 9.72, "B2GP-PLYP-D3(BJ)": 10.35}, {"member": "TaCl5(NMe3)", "ωB97M-V": 10.55, "PBE0-D3(BJ)": 10.07, "r²SCAN-D4": 9.78, "B2GP-PLYP-D3(BJ)": 10.42}, {"member": "MoCl5(NMe3)", "note": "ωB97M-V lies 0.40 eV outside the other functionals' range for this value, so the main value is unsure. In smaller compounds of transition metals where it did so, CCSD(T) usually lay towards the others.", "ωB97M-V": 8.96, "PBE0-D3(BJ)": 8.56, "r²SCAN-D4": 8.17, "B2GP-PLYP-D3(BJ)": 8.1}, {"member": "WCl5(NMe3)", "note": "ωB97M-V lies 0.36 eV outside the other functionals' range for this value, so the main value is unsure. In smaller compounds of transition metals where it did so, CCSD(T) usually lay towards the others.", "ωB97M-V": 8.37, "PBE0-D3(BJ)": 8.01, "r²SCAN-D4": 7.72, "B2GP-PLYP-D3(BJ)": 7.78}], "agreement": {"margin": 0.05, "all methods": {"on_each_member's_sign": {"agree": 4, "disagree": 0}, "on_each_pair's_order": {"agree": 5, "disagree": 0, "too_close_to_tell": 1}}, "PBE0-D3(BJ) against ωB97M-V": {"on_each_member's_sign": {"agree": 4, "disagree": 0}, "on_each_pair's_order": {"agree": 5, "disagree": 0, "too_close_to_tell": 1}, "mean_difference": -0.425, "mean_absolute_difference_as_percent_of_the_mean_size": 4.4, "mean_absolute_difference_in_changes_between_members_as_percent_of_their_mean_size": 5.2}, "r²SCAN-D4 against ωB97M-V": {"on_each_member's_sign": {"agree": 4, "disagree": 0}, "on_each_pair's_order": {"agree": 5, "disagree": 0, "too_close_to_tell": 1}, "mean_difference": -0.748, "mean_absolute_difference_as_percent_of_the_mean_size": 7.8, "mean_absolute_difference_in_changes_between_members_as_percent_of_their_mean_size": 5.3}, "B2GP-PLYP-D3(BJ) against ωB97M-V": {"on_each_member's_sign": {"agree": 4, "disagree": 0}, "on_each_pair's_order": {"agree": 5, "disagree": 0, "too_close_to_tell": 1}, "mean_difference": -0.433, "mean_absolute_difference_as_percent_of_the_mean_size": 4.5, "mean_absolute_difference_in_changes_between_members_as_percent_of_their_mean_size": 32.5}}}, {"quantity": "the adiabatic ionisation energy, in eV", "methods_and_checks": ["Single points in PySCF, in a triple-zeta basis with diffuse functions (quadruple zeta for CCSD(T)), on ωB97X-D3(BJ) structures, with a shared spin–orbit shift and, unless the value is vertical, zero-point energy. A member may never have been made. Each ion has the lowest form that any start reached. Other isomers weren't searched for, and may lie lower. The check that follows covers only the members that are marked as within it. On 23 measured adiabatic ionisation energies of transition metals' compounds (small oxides, carbonyls, Cp compounds and three monofluorides), ωB97M-V is off by a mean of 0.22 eV (2.9%), which passes the limit of 5% that was set beforehand, as do its trends."], "members": [{"member": "NbCl5(NMe3)", "note": "NbCl5(NMe3)⁺ has 1 stretched or broken Nb–N bond (5.00 Å). Without the long bond, its pieces are NbCl5 (Hirshfeld charge +0.12) and C3H9N (Hirshfeld charge +0.89). So this value isn't comparable with an intact ion's.", "ωB97M-V": 8.28, "PBE0-D3(BJ)": 8.04, "r²SCAN-D4": 7.94, "B2GP-PLYP-D3(BJ)": 8.34}, {"member": "TaCl5(NMe3)", "note": "TaCl5(NMe3)⁺ has 1 stretched or broken Ta–N bond (4.99 Å). Without the long bond, its pieces are TaCl5 (Hirshfeld charge +0.12) and C3H9N (Hirshfeld charge +0.88). So this value isn't comparable with an intact ion's.", "ωB97M-V": 8.44, "PBE0-D3(BJ)": 8.18, "r²SCAN-D4": 8.07, "B2GP-PLYP-D3(BJ)": 8.5}, {"member": "MoCl5(NMe3)", "note": "MoCl5(NMe3)⁺ has 1 stretched or broken Mo–N bond (4.10 Å). Without the long bond, its pieces are MoCl5 (Hirshfeld charge +0.13) and C3H9N (Hirshfeld charge +0.87). So this value isn't comparable with an intact ion's. In B2GP-PLYP-D3(BJ) the adiabatic ionisation energy is above the vertical one, by up to 0.31 eV in electronic energy, which a method's own lowest structures and states couldn't give. These are single points on ωB97X-D3(BJ)'s, so at least one of the two values is poor there.", "ωB97M-V": 8.18, "PBE0-D3(BJ)": 7.99, "r²SCAN-D4": 7.95, "B2GP-PLYP-D3(BJ)": 8.28}, {"member": "WCl5(NMe3)", "note": "ωB97M-V lies 0.33 eV outside the other functionals' range for this value, so the main value is unsure. In smaller compounds of transition metals where it did so, CCSD(T) usually lay towards the others.", "ωB97M-V": 8.19, "PBE0-D3(BJ)": 7.86, "r²SCAN-D4": 7.64, "B2GP-PLYP-D3(BJ)": 7.69}], "agreement": {"margin": 0.05, "all methods": {"on_each_member's_sign": {"agree": 4, "disagree": 0}, "on_each_pair's_order": {"agree": 4, "disagree": 0, "too_close_to_tell": 2}}, "PBE0-D3(BJ) against ωB97M-V": {"on_each_member's_sign": {"agree": 4, "disagree": 0}, "on_each_pair's_order": {"agree": 4, "disagree": 0, "too_close_to_tell": 2}, "mean_difference": -0.255, "mean_absolute_difference_as_percent_of_the_mean_size": 3.1, "mean_absolute_difference_in_changes_between_members_as_percent_of_their_mean_size": 50.6}, "r²SCAN-D4 against ωB97M-V": {"on_each_member's_sign": {"agree": 4, "disagree": 0}, "on_each_pair's_order": {"agree": 4, "disagree": 0, "too_close_to_tell": 2}, "mean_difference": -0.372, "mean_absolute_difference_as_percent_of_the_mean_size": 4.5, "mean_absolute_difference_in_changes_between_members_as_percent_of_their_mean_size": 113.8}, "B2GP-PLYP-D3(BJ) against ωB97M-V": {"on_each_member's_sign": {"agree": 4, "disagree": 0}, "on_each_pair's_order": {"agree": 5, "disagree": 0, "too_close_to_tell": 1}, "mean_difference": -0.07, "mean_absolute_difference_as_percent_of_the_mean_size": 2.2, "mean_absolute_difference_in_changes_between_members_as_percent_of_their_mean_size": 206.9}}}, {"quantity": "the adiabatic electron affinity, in eV", "methods_and_checks": ["Single points in PySCF, in a triple-zeta basis with diffuse functions (quadruple zeta for CCSD(T)), on ωB97X-D3(BJ) structures, with a shared spin–orbit shift and, unless the value is vertical, zero-point energy. A member may never have been made. Each ion has the lowest form that any start reached. Other isomers weren't searched for, and may lie lower. The check that follows covers only the members that are marked as within it. On 36 measured adiabatic electron affinities of transition metals' compounds (mostly oxides and carbonyls, with only two halides), ωB97M-V is off by a mean of 0.20 eV (9.8%), which passes the limit of 12% that was set beforehand, as do its trends."], "members": [{"member": "NbCl5(NMe3)", "ωB97M-V": 3.16, "PBE0-D3(BJ)": 2.86, "r²SCAN-D4": 2.67, "B2GP-PLYP-D3(BJ)": 2.76}, {"member": "TaCl5(NMe3)", "ωB97M-V": 2.47, "PBE0-D3(BJ)": 2.21, "r²SCAN-D4": 2.07, "B2GP-PLYP-D3(BJ)": 2.15}, {"member": "MoCl5(NMe3)", "note": "ωB97M-V lies 0.33 eV outside the other functionals' range for this value, so the main value is unsure. In smaller compounds of transition metals where it did so, CCSD(T) usually lay towards the others.", "ωB97M-V": 4.16, "PBE0-D3(BJ)": 3.84, "r²SCAN-D4": 3.62, "B2GP-PLYP-D3(BJ)": 3.68}, {"member": "WCl5(NMe3)", "ωB97M-V": 3.42, "PBE0-D3(BJ)": 3.12, "r²SCAN-D4": 2.95, "B2GP-PLYP-D3(BJ)": 3.06}], "agreement": {"margin": 0.05, "all methods": {"on_each_member's_sign": {"agree": 4, "disagree": 0}, "on_each_pair's_order": {"agree": 6, "disagree": 0}}, "PBE0-D3(BJ) against ωB97M-V": {"on_each_member's_sign": {"agree": 4, "disagree": 0}, "on_each_pair's_order": {"agree": 6, "disagree": 0}, "mean_difference": -0.295, "mean_absolute_difference_as_percent_of_the_mean_size": 8.9, "mean_absolute_difference_in_changes_between_members_as_percent_of_their_mean_size": 3.4}, "r²SCAN-D4 against ωB97M-V": {"on_each_member's_sign": {"agree": 4, "disagree": 0}, "on_each_pair's_order": {"agree": 6, "disagree": 0}, "mean_difference": -0.475, "mean_absolute_difference_as_percent_of_the_mean_size": 14.4, "mean_absolute_difference_in_changes_between_members_as_percent_of_their_mean_size": 8.3}, "B2GP-PLYP-D3(BJ) against ωB97M-V": {"on_each_member's_sign": {"agree": 4, "disagree": 0}, "on_each_pair's_order": {"agree": 6, "disagree": 0}, "mean_difference": -0.39, "mean_absolute_difference_as_percent_of_the_mean_size": 11.8, "mean_absolute_difference_in_changes_between_members_as_percent_of_their_mean_size": 9.8}}}, {"quantity": "the peak of the total cross section for ionisation by electrons, in Å²", "methods_and_checks": ["The binary-encounter-Bethe (BEB) model, on PySCF's Hartree–Fock orbitals with its threshold moved to DFT's ionisation energy, or on G₀W₀'s levels from ωB97X-D3(BJ). Both have core potentials beyond Ne. On 1 measured peak cross section of a transition metal's compound, BEB on Hartree–Fock's levels is off by 0.30 Å² (2.0%), but that is too few to judge."], "members": [{"member": "NbCl5(NMe3)", "BEB on Hartree–Fock's levels": 28.4, "BEB on G₀W₀'s levels": 33.5}, {"member": "TaCl5(NMe3)", "BEB on Hartree–Fock's levels": 28.3, "BEB on G₀W₀'s levels": 33.2}, {"member": "MoCl5(NMe3)", "BEB on Hartree–Fock's levels": 28.8, "BEB on G₀W₀'s levels": 34.3}, {"member": "WCl5(NMe3)", "BEB on Hartree–Fock's levels": 28.8, "BEB on G₀W₀'s levels": 34.2}], "agreement": {"BEB on G₀W₀'s levels against BEB on Hartree–Fock's levels": {"on_each_member's_sign": {"agree": 4, "disagree": 0}, "on_each_pair's_order": {"agree": 5, "disagree": 0, "too_close_to_tell": 1}, "mean_difference": 5.23, "mean_absolute_difference_as_percent_of_the_mean_size": 18.3, "mean_absolute_difference_in_changes_between_members_as_percent_of_their_mean_size": 110.5}}}, {"quantity": "the mean static electronic polarisability, in Å³", "methods_and_checks": ["ωB97M-V without its VV10 term, in PySCF, with all electrons in x2c-TZVPPall and diffuse functions. The polarisability is the electronic part alone, from the dipole in small static fields. The check that follows covers only the members that are marked as within it. On 16 measured polarisabilities (of hydrides, halides, three metallocenes and OsO4), ωB97M-V is off by a mean of 0.31 Å³ (3.6%), which passes the limit of 6% that was set beforehand, as do its trends."], "members": [{"member": "NbCl5(NMe3)", "ωB97M-V": 24.8}, {"member": "TaCl5(NMe3)", "ωB97M-V": 24.2}, {"member": "MoCl5(NMe3)", "ωB97M-V": 25.5}, {"member": "WCl5(NMe3)", "ωB97M-V": 24.7}]}]}